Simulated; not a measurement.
{"formula": "Sc2Ti3Sn4", "space_group": "P2_1/c", "property": "electric field gradients and quadrupole couplings", "method": {"name": "r²SCAN", "program": "dft", "known_error": "In our tests on 74 crystals, none a known magnet or with a U, 83 quadrupole couplings lay typically 10% from the measured ones, but small ones can be far off, and in four salts with nearly degenerate d orbitals Fe's Mössbauer splittings were mostly 1.6 to 3 times too large."}, "notes": ["The gradients are for atoms at rest. Vzz is the tensor's principal value of largest size. A coupling is the size of eQVzz/h, for the isotope's tabulated quadrupole moment Q (Stone, IAEA, INDC(NDS)-0833, 2021). A site's number counts its element's sites in the structure's order.", "Spin–orbit coupling is left out, which can move the gradients at and beside Sn. In our tests it moved some heavy elements' by next to nothing, and Bi's in Bi₂Se₃ by over half.", "The gradients are those of the magnetic state, whose order, uneven filling of the orbitals or slight distortion can give a site a gradient or an asymmetry that the structure's symmetry forbids. Where it makes a site's atoms differ, the largest is given. An NQR line leaves out the hyperfine field of that order, which would split it.", "The remaining notes are on the crystal's structure and ground state.", "r²SCAN can give a metal moments that are too large, or that the real one lacks, and can choose the wrong order."], "caution": "Some of these results are doubtful; see the notes after them.", "structure": {"cell": {"a": 7.47, "b": 7.46, "c": 7.308, "beta": 110.88}, "sites": [["Sc", "4e", 0.3132, 0.1727, 0.4505], ["Ti", "2a", 0, 0, 0], ["Ti", "4e", 0.2478, 0.6696, 0.2574], ["Sn", "4e", 0.0134, 0.1394, 0.6434], ["Sn", "4e", 0.4157, 0.5369, 0.6588]], "relaxed_in": "r²SCAN", "starting_structure": "a guess, made by putting other elements into another crystal's structure, and relaxing or resizing it with learned potentials"}, "values": {"sites": {"Sc": {"Vzz_1e21_V_per_m2": 1.15, "asymmetry": 0.85, "Vzz_axis": "at 79° to its shortest bond (to Sn)", "isotope": "45Sc", "quadrupole_coupling_size_MHz": 6.1, "highest_NQR_line_MHz": 1.21}, "Ti1": {"Vzz_1e21_V_per_m2": 1.56, "asymmetry": 0.36, "isotope": "49Ti", "quadrupole_coupling_size_MHz": 9.32, "highest_NQR_line_MHz": 1.97}, "Ti2": {"Vzz_1e21_V_per_m2": 1.6, "asymmetry": 0.29, "isotope": "49Ti", "quadrupole_coupling_size_MHz": 9.57, "highest_NQR_line_MHz": 2.03}, "Sn1": {"Vzz_1e21_V_per_m2": 11.0, "asymmetry": 0.65}, "Sn2": {"Vzz_1e21_V_per_m2": 10.5, "asymmetry": 0.98}}}, "ground_state": {"method": "r²SCAN", "program": "dft", "energy_above_hull_meV_per_atom": 0, "magnetic_order": "ferromagnetic"}, "notes_on_the_results": {"notes": ["At Ti1, Ti2, Sn1 and Sn2, a coarser mesh of k-points may change the gradient by up to a quarter, or by 0.04 × 10²¹ V/m² where it is small.", "Where the asymmetry is near 1, Vzz's sign and axis say little."]}, "run_times": {"this_property": ["r²SCAN single point with electric field gradients, 2 runs (18 atoms, spin-polarised): 91 s (240 k-points) and 3.4 min (504 k-points) on 16 vCPUs (AMD EPYC)."]}}